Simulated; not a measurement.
{"formula": "Na3OsBr8", "space_group": "C222", "property": "electric field gradients and quadrupole couplings", "method": {"name": "r²SCAN+rVV10", "program": "dft", "known_error": "These runs use the DFT code's usual PAW data, as the ground state did."}, "notes": ["The gradients are for atoms at rest. Vzz is the tensor's principal value of largest size. A coupling is the size of eQVzz/h, for the isotope's tabulated quadrupole moment Q (Stone, IAEA, INDC(NDS)-0833, 2021). A site's number counts its element's sites in the structure's order.", "Spin–orbit coupling is left out, which can move the gradients at and beside Os. In our tests it moved some heavy elements' by next to nothing, and Bi's in Bi₂Se₃ by over half.", "We haven't compared a gradient at Os with measurement, so the known error doesn't cover it.", "The gradients are those of the magnetic state, whose order, uneven filling of the orbitals or slight distortion can give a site a gradient or an asymmetry that the structure's symmetry forbids. Where it makes a site's atoms differ, the largest is given. An NQR line leaves out the hyperfine field of that order, which would split it.", "The gradient at Os depends on how its open d shell is filled, which spin–orbit coupling, left out here, can change. In our tests on four salts of Fe with nearly degenerate d orbitals, the splittings were mostly 1.6 to 3 times too large.", "The remaining notes are on the crystal's structure and ground state.", "Without a U, r²SCAN+rVV10 can turn an insulating oxide or halide with moments into a metal.", "The magnetic orders were compared without spin–orbit coupling, which is strong on Os, and can change which is lowest.", "r²SCAN+rVV10 can give a metal moments that are too large, or that the real one lacks, and can choose the wrong order."], "caution": "The crystal's structure or ground state is in some doubt; see the notes after the results.", "values": {"sites": {"Na1": {"Vzz_1e21_V_per_m2": -1.36, "asymmetry": 0.4, "isotope": "23Na", "quadrupole_coupling_size_MHz": 3.43, "highest_NQR_line_MHz": 1.76}, "Na2": {"Vzz_1e21_V_per_m2": 0.33, "asymmetry": 0.17, "isotope": "23Na", "quadrupole_coupling_size_MHz": 0.821, "highest_NQR_line_MHz": 0.412}, "Os": {"Vzz_1e21_V_per_m2": -1.84, "asymmetry": 0.66, "Vzz_axis": "along c", "isotope": "189Os", "quadrupole_coupling_size_MHz": 38.2, "highest_NQR_line_MHz": 20.5}, "Br1": {"Vzz_1e21_V_per_m2": -3.25, "asymmetry": 0.1, "isotope": "79Br", "quadrupole_coupling_size_MHz": 24.3, "highest_NQR_line_MHz": 12.2}, "Br2": {"Vzz_1e21_V_per_m2": 39.5, "asymmetry": 0.27, "isotope": "79Br", "quadrupole_coupling_size_MHz": 295, "highest_NQR_line_MHz": 149}, "Br3": {"Vzz_1e21_V_per_m2": 40.0, "asymmetry": 0.04, "isotope": "79Br", "quadrupole_coupling_size_MHz": 299, "highest_NQR_line_MHz": 149}}}, "structure": {"cell": {"a": 7.849, "b": 10.825, "c": 8.388}, "sites": [["Na", "2a", 0, 0, 0], ["Na", "4k", 0.25, 0.25, 0.7709], ["Os", "2d", 0, 0, 0.5], ["Br", "4g", 0, 0.263, 0], ["Br", "4h", 0, 0.2285, 0.5], ["Br", "8l", 0.2261, 0.0094, 0.2934]], "relaxed_in": "r²SCAN+rVV10", "starting_structure": "a calculated one from the Alexandria database"}, "ground_state": {"method": "r²SCAN+rVV10", "program": "dft", "energy_above_hull_meV_per_atom": 86, "magnetic_order": "antiferromagnetic", "kind_of_order_is_decided_in_this_method": false}, "notes_on_the_results": {"notes": ["By Löwdin's projections in the DFT code, Os's d orbitals hold 6.35 electrons, and dxy + dx²−y² − (dxz + dyz)/2 − dz² is −0.05, with z along the axis of Vzz. These counts move charge from anions to cations, so they compare only between sites with like neighbours, and to about 0.03 electron. A positive imbalance makes Vzz more positive, but uneven p orbitals, which aren't counted, often outweigh it.", "At Na1, Na2, Br1, Br2 and Br3, a coarser mesh of k-points may change the gradient by up to a quarter, or by 0.04 × 10²¹ V/m² where it is small.", "The remaining notes are on the crystal's structure and ground state.", "The magnetic order is undecided, since the lowest states are too close to rank with confidence.", "Spin–orbit coupling takes the ground state's density of states at the Fermi level from 0.40 to 0.59 per eV per atom. So large a change may come from a sharp peak, and is then unreliable."]}, "run_times": {"this_property": ["r²SCAN+rVV10 single point with electric field gradients (24 atoms, 280 k-points, spin-polarised): 15 min on 16 vCPUs (Intel Xeon).", "r²SCAN+rVV10 single point with electric field gradients on a coarser k-mesh as a check (24 atoms, 144 k-points, spin-polarised): 3.5 min on 16 vCPUs (Intel Xeon).", "r²SCAN+rVV10 single point (24 atoms, 144 k-points, spin-polarised): 2.5 min on 16 vCPUs (Intel Xeon).", "Together these used 5.6 vCPU-hours."]}}